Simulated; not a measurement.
{"formula": "Li2CrO2F", "space_group": "P-3m1", "property": "band gap", "method": {"name": "HSE06, without phonons or spin–orbit coupling", "program": "dft", "known_error": "In our tests on 44 magnetic insulators of 3d metals, HSE06 missed the measured gap, mostly an edge of absorption, by 0.7 eV on average, and was usually too wide."}, "notes": ["Whether the gap is direct is judged in the zone of the magnetic cell, which is 4 times as large as the crystal's primitive cell and folds its bands.", "Excitations within a partly filled d shell can absorb light far below this gap.", "The remaining notes are on the crystal's structure and ground state.", "r²SCAN+U can choose the wrong magnetic order, or give one to a crystal that really has none."], "caution": "The crystal's structure or ground state is in some doubt; see the notes after the results.", "structure": {"cell": {"a": 2.886, "c": 7.09}, "sites": [["Li", "2d", "1/3", "2/3", 0.3398], ["Cr", "1a", 0, 0, 0], ["O", "2d", "1/3", "2/3", 0.8456], ["F", "1b", 0, 0, 0.5]], "relaxed_in": "r²SCAN+U (U = 1 eV on Cr)", "starting_structure": "a calculated one, made by putting other elements into a structure from the Materials Project or the Crystallography Open Database and relaxing it with the learned potential PET-OMat"}, "values": {"band_gap_eV": 5.17, "gap_type": "direct", "least_direct_gap_eV": 5.17, "sizes_of_the_largest_moments_within_atomic_spheres_μB": {"Cr": 2.44}}, "ground_state": {"method": "r²SCAN+U", "program": "dft", "energy_above_hull_meV_per_atom": 2, "band_gap_eV": 3.63, "magnetic_order": "antiferromagnetic"}, "notes_on_the_results": {"notes": ["The remaining notes are on the crystal's structure and ground state.", "A non-collinear magnetic order, of which none was calculated, is likely to be lower.", "In its magnetic order, a distortion strains the crystal by up to 0.3% and shifts atoms by up to 0.02 Å, which is averaged out in the structure that is given."]}, "run_times": {"this_property": ["HSE06 single point with band energies (24 atoms, 36 k-points, bands at 7 k-points, spin-polarised): 75 s on 16 vCPUs (Intel Xeon)."]}}